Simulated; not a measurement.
{"formula": "Cs2YbMgBi2", "space_group": "P-4m2", "property": "band gap", "method": {"name": "HSE06, without phonons or spin–orbit coupling, but for the values that name the coupling", "program": "dft", "known_error": "In our tests on two compounds of divalent ytterbium, HSE06's gap without spin–orbit coupling was 0.3 and 0.85 eV narrower than the measured one."}, "notes": ["The change that spin–orbit coupling makes to the gap is from HSE06 made self-consistent with it.", "HSE06 puts ytterbium's filled 4f levels too high, so a gap that starts from them is too narrow, and far too narrow with the coupling.", "The remaining notes are on the crystal's structure and ground state.", "r²SCAN binds trivalent Yb too weakly, by about 0.6 eV for each Yb atom beyond its usual error, and divalent YbCl₂ by 0.4, in our tests against measurement.", "r²SCAN puts ytterbium's filled 4f states too high, so the real gap may be much wider than r²SCAN's."], "caution": "Some of these results are doubtful; see the notes after them.", "structure": {"cell": {"a": 5.189, "c": 9.017}, "sites": [["Cs", "2g", 0, 0.5, 0.3605], ["Yb", "1a", 0, 0, 0], ["Mg", "1b", 0.5, 0.5, 0], ["Bi", "2g", 0, 0.5, 0.8102]], "relaxed_in": "r²SCAN+rVV10", "starting_structure": "a calculated one from the Open Quantum Materials Database"}, "values": {"band_gap_eV": 1.17, "gap_type": "indirect", "valence_top_at": "Z", "conduction_bottom_at": "Γ", "least_direct_gap_eV": 1.22, "least_direct_gap_at": "Γ", "band_gap_with_spin_orbit_eV": 0.72, "gap_type_with_spin_orbit": "indirect, but nearly direct", "least_direct_gap_with_spin_orbit_eV": 0.75}, "ground_state": {"method": "r²SCAN+rVV10", "program": "dft", "energy_above_hull_meV_per_atom": 0, "band_gap_eV": 0.12, "band_gap_with_spin_orbit_eV": 0.0, "magnetic_order": "none"}, "notes_on_the_results": {"notes": ["In so narrow a gap the coupling may have inverted the bands, which this calculation doesn't check.", "The remaining notes are on the crystal's structure and ground state.", "Spin–orbit coupling takes the ground state's density of states at the Fermi level from 0.00 to 2.40 per eV per atom."]}, "run_times": {"this_property": ["HSE06 single point with band energies, 2 runs (6 atoms): 70 s (64 k-points, bands at 2 k-points) and 97 s (75 k-points, bands at 7 k-points) on 16 vCPUs (Intel Xeon).", "HSE06+SOC single point with band energies, 2 runs (6 atoms, 75 k-points): 3.3 min (bands at 2 k-points) and 9.3 min (bands at 5 k-points) on 16 vCPUs.", "Together these used 4.1 vCPU-hours."]}}